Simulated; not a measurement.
{"reaction": "ZnCl(NSi2H6) → ZnCl + NSi2H6", "what": "Loss of NSi2H6 from chloro(disilylamido)zinc as a radical, in the gas", "ligands": {"NSi2H6": "disilylamido"}, "about": "Each species is calculated as one uncharged molecule in vacuum, in its lowest form found, whatever its form in a real solid, liquid or vapour. Molecules are chosen to fill series, and some have never been made.", "series": ["Loss of X from ZnClX as a radical, in the gas"], "method": {"program": "The DFT code, in Gaussian basis sets, with all electrons and scalar relativity (X2C).", "structures": "Shapes, conformers and spins were searched with the learned potential OrbMol-v2. The lowest few of each spin were then relaxed in PBE0-D3(BJ), which also gave the harmonic vibrations. That used x2c-TZVPPall on C and H, and the energies' basis on other atoms.", "energies": "Single points on those structures, each with a search for lower electronic states, in x2c-TZVPPall (quadruple zeta from K on) with added diffuse functions, and with no counterpoise correction. Open shells are unrestricted, and so is a singlet where that lowers it. Each species has the spin that is lowest in ωB97M-V, which is the main method. ωB97M(2) is a double hybrid.", "CCSD(T)": "On restricted Hartree–Fock orbitals, in x2c-TZVPPall, plus MP2's change on going to x2c-QZVPPall with added diffuse functions. Hf to Hg instead have cc-pwCVTZ-PP and cc-pwCVQZ-PP, with core potentials. The valence is correlated, with any shells just under it, and the rest is frozen. It isn't extrapolated to a complete basis.", "thermal_terms": "An ideal gas at 1 bar, of rigid rotors with PBE0-D3(BJ)'s unscaled harmonic vibrations. The entropy of modes under about 100 cm⁻¹ is damped by Grimme's formula. Only one conformer counts, so entropies and free energies of floppy molecules are rough. All the methods share these terms, and the spin–orbit shift.", "charges_and_bond_orders": "Intrinsic charges and spin populations come from the DFT code's own form of intrinsic atomic orbitals, and bond orders are Wiberg–Mayer indices in similar orbitals.", "spin_orbit_coupling": "Only degenerate radicals' first-order lowering is counted, from their PBE0 orbitals, or for a free atom from the DFT code's built-in PBE atom."}, "check_against_measurements": "This reaction counts as unchecked, as the check had too few cases like it. On 36 measured main-group bond enthalpies (nearly all to H, halogens or alkyls, and none of them to Ga or In), ωB97M-V is off by a mean of 10 kJ/mol (3.1%), and passes the marks that were set beforehand.", "check_of_the_search": "Of 139 random reactions that were searched again, with 2.5 times the effort and other random starts, 0 of 263 species and 2 of 32 saddles came out over 4 kJ/mol lower. The largest fall in a barrier was 41 kJ/mol (13%). The reaction enthalpies moved by a mean of 0.1 kJ/mol (0.04%). That leaves out 1 whose repeat hadn't ended.", "products_less_reactants": {"enthalpy_at_298_K_kJ_per_mol": {"ωB97M-V": 375.5, "PBE0-D3(BJ)": 360.7, "r²SCAN-D4": 353.9, "ωB97M(2)": 387.4, "CCSD(T)": 399.8}, "agreement": "The 5 values agree on its sign. They span 46 kJ/mol, or 12% of ωB97M-V's.", "its_parts_kJ_per_mol": {"ωB97M-V electronic energy": 383.6, "spin–orbit shift": 0.0, "PBE0-D3(BJ) zero-point energy": -9.7, "heating to 298 K": 1.6}, "PBE0-D3(BJ)_entropy_at_298_K_J_per_mol_K": 172, "ωB97M-V_Gibbs_energy_at_1_bar_kJ_per_mol": {"298 K": 324, "500 K": 288, "700 K": 253}, "D3(BJ)_dispersion's_part_of_PBE0's_value_kJ_per_mol": 9.9}, "the_broken_bond_in_PBE0-D3(BJ)": {"ligand": "NSi2H6", "distances_Å": {"Zn–N": 1.81}, "bond_order": 0.46, "relaxed_force_constant_N_per_m": 329, "ligand's_intrinsic_charge_e": -0.69, "ligand's_Bader_charge_e": -0.55, "electronic_energy_to_part_the_unrelaxed_fragments_kJ_per_mol": 377, "their_relaxation_afterwards_kJ_per_mol": {"the rest": -4, "the ligand": -6}}, "ceilings_on_the_rate": {"method": "A rough ceiling, as no path was searched: the equilibrium constant, times the rate at which the two products would rejoin if every collision of hard spheres 5 Å across did so, and at most kT/h. A barrier to rejoining, a change of spin or the need to line up makes the real rate lower, perhaps by powers of ten. It's the forward rate alone, in the high-pressure limit, so a small molecule at a reactor's pressure can be far slower, and a surface far faster. The rates aren't checked against measurements, and an error of 10 kJ/mol changes one 8-fold at 300 °C. The methods share their entropies, whose error can be tenfold too, and isn't in the spread.", "200 °C": {"log10_of_the_rate_per_s": {"ωB97M-V": -22.6, "PBE0-D3(BJ)": -21.0, "r²SCAN-D4": -20.2, "ωB97M(2)": -23.9, "CCSD(T)": -25.3}, "spread_across_methods_in_powers_of_ten": 5.1, "in_ωB97M-V": {"set_by": "the products' parting", "ΔH_kJ_per_mol": 374, "log10_of_the_prefactor_of_exp(−ΔH/RT)_per_s": 18.7}}, "300 °C": {"log10_of_the_rate_per_s": {"ωB97M-V": -15.4, "PBE0-D3(BJ)": -14.0, "r²SCAN-D4": -13.4, "ωB97M(2)": -16.5, "CCSD(T)": -17.6}, "spread_across_methods_in_powers_of_ten": 4.2, "in_ωB97M-V": {"set_by": "the products' parting", "ΔH_kJ_per_mol": 374, "log10_of_the_prefactor_of_exp(−ΔH/RT)_per_s": 18.7}}, "400 °C": {"log10_of_the_rate_per_s": {"ωB97M-V": -10.3, "PBE0-D3(BJ)": -9.1, "r²SCAN-D4": -8.6, "ωB97M(2)": -11.2, "CCSD(T)": -12.2}, "spread_across_methods_in_powers_of_ten": 3.6, "in_ωB97M-V": {"set_by": "the products' parting", "ΔH_kJ_per_mol": 373, "log10_of_the_prefactor_of_exp(−ΔH/RT)_per_s": 18.6}}}, "species": [{"species": "ZnCl(NSi2H6)", "name": "chloro(disilylamido)zinc", "formula": "H6ClNSi2Zn", "spin": "singlet", "starts_relaxed": {"by the learned potential": 24, "by DFT, until clearly higher": 1}, "in_PBE0-D3(BJ)": {"bonds_to_the_centre": [{"ligand": "Cl", "count": 1, "distances_Å": {"Zn–Cl": 2.067}, "bond_order": 0.52, "relaxed_force_constant_N_per_m": 270, "ligand's_intrinsic_charge_e": -0.67}, {"ligand": "NSi2H6", "count": 1, "distances_Å": {"Zn–N": 1.81}, "bond_order": 0.46, "relaxed_force_constant_N_per_m": 329, "ligand's_intrinsic_charge_e": -0.69}], "angles_degrees": {"Cl–Zn–N": [180]}, "centre's_charge_e": {"intrinsic": 1.36, "Bader": 1.11}, "dipole_moment_D": 0.99, "highest_filled_level_eV": -7.72, "orbital_gap_eV": 6.24, "zero_point_energy_kJ_per_mol": 150.7, "entropy_at_298_K_J_per_mol_K": 398, "strongest_harmonic_infrared_bands_[cm⁻¹,km/mol]": [[934, 371], [945, 649], [994, 214], [2197, 495], [2208, 177]], "atoms_Å": "Zn 0.000 0.000 0.000; Cl -1.325 1.470 0.597; Si 1.142 -1.788 -2.173; N 1.160 -1.287 -0.520; Si 2.231 -1.947 0.664; H 0.833 -3.238 -2.304; H 0.093 -1.009 -2.887; H 2.451 -1.541 -2.836; H 2.031 -3.412 0.830; H 1.958 -1.277 1.966; H 3.657 -1.721 0.302"}}, {"species": "ZnCl", "name": "zinc monochloride", "formula": "ClZn", "spin": "doublet", "⟨S²⟩_in_ωB97M-V": 0.753, "starts_relaxed": {"by the learned potential": 8, "by DFT, until clearly higher": 1}, "in_PBE0-D3(BJ)": {"bonds_to_the_centre": [{"ligand": "Cl", "count": 1, "distances_Å": {"Zn–Cl": 2.141}, "bond_order": 0.5, "relaxed_force_constant_N_per_m": 191, "ligand's_intrinsic_charge_e": -0.76}], "centre's_charge_e": {"intrinsic": 0.76, "Bader": 0.58}, "centre's_intrinsic_spin_population": 0.76, "dipole_moment_D": 2.68, "highest_filled_level_eV": -6.67, "orbital_gap_eV": 3.07, "zero_point_energy_kJ_per_mol": 2.2, "entropy_at_298_K_J_per_mol_K": 244, "strongest_harmonic_infrared_bands_[cm⁻¹,km/mol]": [[376, 42]], "atoms_Å": "Zn 0.000 0.000 0.000; Cl 0.016 0.738 2.009"}}, {"species": "NSi2H6", "name": "disilylaminyl radical", "formula": "H6NSi2", "smiles": "[SiH3][N][SiH3]", "spin": "doublet", "⟨S²⟩_in_ωB97M-V": 0.754}], "run_times": ["search over shapes, conformers and spins, with the learned potential OrbMol-v2, 3 runs (2 to 11 atoms): 14 to 42 s each on 4 vCPUs (AMD EPYC).", "PBE0-D3(BJ) relaxations and vibrations, in the DFT code, 3 runs (2 to 11 atoms): 14 to 189 s each on 4 vCPUs (AMD EPYC).", "single points in four functionals, with PBE0's charges and bond orders, in the DFT code, 3 runs (2 to 11 atoms): 10 to 112 s each on 4 vCPUs (AMD EPYC).", "CCSD(T) in a triple-zeta basis, and MP2 in a quadruple-zeta one, in the DFT code (11 atoms): 81 s on 16 vCPUs (AMD EPYC).", "CCSD(T) in a triple-zeta basis, and MP2 in a quadruple-zeta one, in the DFT code (2 atoms): 9 s on 4 vCPUs (AMD EPYC).", "CCSD(T) in a triple-zeta basis, and MP2 in a quadruple-zeta one, in the DFT code (9 atoms): 49 s on 8 vCPUs (AMD EPYC).", "PBE0-D3(BJ) single points of the two unrelaxed fragments, in the DFT code (9 atoms): 12 s on 4 vCPUs (AMD EPYC)."]}